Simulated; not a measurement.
{"formula": "Pa(SeO3)2F", "space_group": "C2/c", "property": "spin–orbit splittings at the band edges", "method": {"name": "r²SCAN with spin–orbit coupling", "program": "dft", "known_error": "In our tests on 11 semiconductors with no atom heavier than tellurium, r²SCAN's split-off energies were typically 5% under the measured ones (in Carrier and Wei, arXiv:cond-mat/0403409), while its gaps are usually too narrow, and its spin splittings have had only one test against measurement (Sakano et al., arXiv:1205.3005)."}, "notes": ["The bands, and so the gap, were made self-consistent with spin–orbit coupling, with no atom moved.", "The crystal has an inversion, which with time reversal keeps every level twofold, so no band's spins are split.", "Coordinates of k are in the reciprocal axes of the conventional cell.", "The remaining notes are on the crystal's structure and ground state.", "Few compounds of Pa have been made, so a missing competing phase is likelier than usual.", "Where empty 5f levels set the gap, that in r²SCAN can be far narrower than a hybrid functional's, and we haven't tested it against measurement.", "With spin–orbit coupling a gap in r²SCAN is usually too narrow, so it needn't be nearer the real one than the gap without."], "values": {"r²SCAN_gap_without_the_coupling_eV": 3.06, "r²SCAN_gap_with_the_coupling_eV": 2.88, "valence_top_at": "zone-boundary point k = (0.5, 0.5, −0.5)", "conduction_bottom_at": "near k = (0.33, 0, −0.58)", "valence_spin_splitting_meV": 0, "valence_spin_splitting_coefficient_α_eV_Å": 0, "conduction_spin_splitting_meV": 0, "conduction_spin_splitting_coefficient_α_eV_Å": 0}, "structure": {"cell": {"a": 11.95, "b": 7.071, "c": 8.765, "beta": 117.87}, "sites": [["Pa", "4e", 0, 0.2356, 0.25], ["Se", "8f", 0.1823, 0.3043, 0.7398], ["O", "8f", 0.0923, 0.2429, 0.5251], ["O", "8f", 0.1142, 0.4851, 0.2406], ["O", "8f", 0.1861, 0.1171, 0.2649], ["F", "4e", 0, 0.9342, 0.25]], "relaxed_in": "r²SCAN", "starting_structure": "a calculated one from the Alexandria database"}, "ground_state": {"method": "r²SCAN", "program": "dft", "energy_above_hull_meV_per_atom": 0, "magnetic_order": "none"}, "notes_on_the_results": {"notes": ["Without the coupling, neither edge is a threefold level that lies clear of the other bands, so no split-off energy is given."]}, "run_times": {"this_property": ["r²SCAN+SOC single point with band energies (20 atoms, 30 k-points, with a search for the band edges over many further k-points): 47 s on 16 vCPUs (Intel Xeon)."]}}